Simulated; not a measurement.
{"formula": "NaSr2ReO6", "space_group": "P2_1/c", "property": "electric field gradients and quadrupole couplings", "method": {"name": "r²SCAN", "program": "dft", "known_error": "In our tests on 74 crystals, 83 quadrupole couplings of various elements lay typically 10% from the measured ones, and within 25% four times in five, though small ones can be far off."}, "notes": ["The gradients are for atoms at rest. Vzz is the tensor's principal value of largest size. A coupling is the size of eQVzz/h, for the isotope's tabulated quadrupole moment Q (Stone, IAEA, INDC(NDS)-0833, 2021). A site's number counts its element's sites in the structure's order. The gradients are calculated with harder PAW data than usual, which can change the gradients at elements other than Re by about a tenth.", "Spin–orbit coupling is left out, which can move the gradients at and beside Re. In our tests it moved some heavy elements' by next to nothing, and Bi's in Bi₂Se₃ by over half.", "The remaining notes are on the crystal's structure and ground state.", "The gap in r²SCAN is typically 20 to 30% too narrow, by our tests."], "caution": "The crystal's structure or ground state is in some doubt; see the notes after the results.", "values": {"sites": {"Na": {"Vzz_1e21_V_per_m2": -0.36, "asymmetry": 0.74, "isotope": "23Na", "quadrupole_coupling_size_MHz": 0.909, "highest_NQR_line_MHz": 0.495}, "Sr": {"Vzz_1e21_V_per_m2": -4.03, "asymmetry": 0.28, "isotope": "87Sr", "quadrupole_coupling_size_MHz": 29.7, "highest_NQR_line_MHz": 4.92}, "Re": {"Vzz_1e21_V_per_m2": -2.78, "asymmetry": 0.22, "Vzz_axis": "at 21° to its shortest bond (to O)", "isotope": "187Re", "quadrupole_coupling_size_MHz": 130, "highest_NQR_line_MHz": 38.8}, "O1": {"Vzz_1e21_V_per_m2": -1.09, "asymmetry": 0.6, "isotope": "17O", "quadrupole_coupling_size_MHz": 0.676, "highest_NQR_line_MHz": 0.191}, "O2": {"Vzz_1e21_V_per_m2": -1.42, "asymmetry": 0.76, "isotope": "17O", "quadrupole_coupling_size_MHz": 0.881, "highest_NQR_line_MHz": 0.242}, "O3": {"Vzz_1e21_V_per_m2": 0.96, "asymmetry": 0.41, "isotope": "17O", "quadrupole_coupling_size_MHz": 0.594, "highest_NQR_line_MHz": 0.173}}}, "structure": {"cell": {"a": 5.687, "b": 5.869, "c": 9.858, "beta": 125.03}, "sites": [["Na", "2a", 0, 0, 0], ["Sr", "4e", 0.237, 0.0515, 0.7478], ["Re", "2d", 0.5, 0, 0.5], ["O", "4e", 0.1938, 0.1793, 0.4618], ["O", "4e", 0.2777, 0.7357, 0.4523], ["O", "4e", 0.3582, 0.0277, 0.276]], "relaxed_in": "r²SCAN", "starting_structure": "a calculated one from the Alexandria database"}, "ground_state": {"method": "r²SCAN", "program": "dft", "energy_above_hull_meV_per_atom": 0, "magnetic_order": "none"}, "notes_on_the_results": {"notes": ["By Löwdin's projections, Re's d orbitals hold 4.49 electrons, and dxy + dx²−y² − (dxz + dyz)/2 − dz² is −0.01, with z along the axis of Vzz. These counts move charge from anions to cations, so they compare only between sites with like neighbours, and to about 0.03 electron. A positive imbalance makes Vzz more positive, but uneven p orbitals, which aren't counted, often outweigh it.", "The remaining notes are on the crystal's structure and ground state.", "Learned potentials relaxed some other structures of this formula and put them higher, and DFT didn't calculate them, so one may still be lower."]}, "run_times": {"this_property": ["r²SCAN single point with electric field gradients (20 atoms, 150 k-points, 800 eV cutoff): 28 s on 16 vCPUs (Intel Xeon).", "r²SCAN single point (20 atoms, 150 k-points): 20 s on 16 vCPUs (Intel Xeon).", "Together these used 13 vCPU-minutes."]}}